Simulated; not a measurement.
{"formula": "MnAu4Zn7", "space_group": "P-1", "property": "electric field gradients and quadrupole couplings", "method": {"name": "r²SCAN", "program": "dft", "known_error": "These runs use the DFT code's usual PAW data, as the ground state did."}, "notes": ["The gradients are for atoms at rest. Vzz is the tensor's principal value of largest size. A coupling is the size of eQVzz/h, for the isotope's tabulated quadrupole moment Q (Stone, IAEA, INDC(NDS)-0833, 2021). A site's number counts its element's sites in the structure's order.", "Spin–orbit coupling is left out, which can move the gradients at and beside Au. In our tests it moved some heavy elements' by next to nothing, and Bi's in Bi₂Se₃ by over half.", "At Mn, Zn1, Zn2, Zn3 and Zn4, a coarser mesh of k-points may change the gradient by up to a quarter, or by 0.04 × 10²¹ V/m² where it is small.", "The gradients are those of the magnetic state, whose order, uneven filling of the orbitals or slight distortion can give a site a gradient or an asymmetry that the structure's symmetry forbids. Where it makes a site's atoms differ, the largest is given. An NQR line leaves out the hyperfine field of that order, which would split it.", "The remaining notes are on the crystal's structure and ground state.", "r²SCAN can give a metal moments that are too large, or that the real one lacks, and can choose the wrong order."], "caution": "Some of these results are doubtful; see the notes after them.", "structure": {"cell": {"a": 5.015, "b": 5.45, "c": 6.912, "alpha": 85.43, "beta": 77.37, "gamma": 86.63}, "sites": [["Mn", "1a", 0, 0, 0], ["Au", "2i", 0.2213, 0.5293, 0.3135], ["Au", "2i", 0.2863, 0.7827, 0.6708], ["Zn", "1c", 0, 0.5, 0], ["Zn", "2i", 0.2136, 0.0215, 0.33], ["Zn", "2i", 0.2897, 0.2755, 0.6633], ["Zn", "2i", 0.4855, 0.2384, 0.0032]], "relaxed_in": "r²SCAN", "starting_structure": "a calculated one from the Alexandria database"}, "values": {"sites": {"Mn": {"Vzz_1e21_V_per_m2": 3.54, "asymmetry": 0.28, "isotope": "55Mn", "quadrupole_coupling_size_MHz": 28.3, "highest_NQR_line_MHz": 8.36}, "Au1": {"Vzz_1e21_V_per_m2": 4.01, "asymmetry": 0.45, "Vzz_axis": "at 72° to its shortest bond (to Zn)", "isotope": "197Au", "quadrupole_coupling_size_MHz": 53.1, "highest_NQR_line_MHz": 27.4}, "Au2": {"Vzz_1e21_V_per_m2": 8.65, "asymmetry": 0.77, "Vzz_axis": "at 84° to its shortest bond (to Zn)", "isotope": "197Au", "quadrupole_coupling_size_MHz": 114, "highest_NQR_line_MHz": 62.6}, "Zn1": {"Vzz_1e21_V_per_m2": -2.72, "asymmetry": 0.98, "isotope": "67Zn", "quadrupole_coupling_size_MHz": 8.01, "highest_NQR_line_MHz": 2.13}, "Zn2": {"Vzz_1e21_V_per_m2": 2.1, "asymmetry": 0.86, "isotope": "67Zn", "quadrupole_coupling_size_MHz": 6.19, "highest_NQR_line_MHz": 1.68}, "Zn3": {"Vzz_1e21_V_per_m2": 1.62, "asymmetry": 0.34, "isotope": "67Zn", "quadrupole_coupling_size_MHz": 4.78, "highest_NQR_line_MHz": 1.4}, "Zn4": {"Vzz_1e21_V_per_m2": -2.32, "asymmetry": 0.77, "isotope": "67Zn", "quadrupole_coupling_size_MHz": 6.84, "highest_NQR_line_MHz": 1.88}}}, "ground_state": {"method": "r²SCAN", "program": "dft", "energy_above_hull_meV_per_atom": 41, "magnetic_order": "antiferromagnetic"}, "notes_on_the_results": {"notes": ["By Löwdin's projections in the DFT code, Au1's d orbitals hold 9.77 electrons, and dxy + dx²−y² − (dxz + dyz)/2 − dz² is 0.00, with z along the axis of Vzz; Au2's d orbitals hold 9.76 electrons, and dxy + dx²−y² − (dxz + dyz)/2 − dz² is −0.02, with z along the axis of Vzz. These counts move charge from anions to cations, so they compare only between sites with like neighbours, and to about 0.03 electron. A positive imbalance makes Vzz more positive, but uneven p orbitals, which aren't counted, often outweigh it.", "The gradient at Au1 and Au2 is less sure than the known error says. Those of linear gold(I) were 11 to 38% too small, and those of square-planar gold(III) up to 1.9 mm/s off, most of all where the measured one is near zero.", "Where the asymmetry is near 1, Vzz's sign and axis say little."]}, "run_times": {"this_property": ["r²SCAN single point with electric field gradients (24 atoms, 560 k-points, spin-polarised): 5.3 min on 60 vCPUs (Intel Xeon).", "r²SCAN single point with electric field gradients on a coarser k-mesh as a check (24 atoms, 280 k-points, spin-polarised): 5.7 min on 16 vCPUs (Intel Xeon).", "r²SCAN single point (24 atoms, 280 k-points, spin-polarised): 2.5 min on 16 vCPUs (AMD EPYC).", "Together these used 7.5 vCPU-hours."]}}